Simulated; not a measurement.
{"molecule": "Hf(OMe)", "what": "The cross section and rate for the ionisation of methoxohafnium by electrons, with its polarisability, in the gas", "formula": "CH3HfO", "ligands": {"OMe": "methoxo"}, "about": "Each species is calculated as one molecule in vacuum, in its lowest form found. Molecules are chosen to fill series, and some have never been made.", "series": ["The ions of M(OMe), in the gas", "The ions of HfX, in the gas", "The ions of HfCpₙ(OMe), in the gas", "The ions of Hf(MeCp)ₙ(OMe), in the gas", "The ions of HfClₙ(OMe), in the gas", "The ions of Hf(NMe2)ₙ(OMe), in the gas", "The ions of Hf(OMe)ₙ, in the gas"], "method": {"structure": "The lowest form found of the neutral, a doublet, from starts that the learned potential OrbMol-v2 proposed. It was relaxed in ωB97X-D3(BJ), in PySCF.", "cross_section": "The binary-encounter-Bethe (BEB) model of Kim and Rudd (Phys. Rev. A 50, 3954), a formula with no fitted constant, on the binding and kinetic energies of Hartree–Fock orbitals from PySCF 2.15.1. Those are in def2-TZVP. The level with the largest share (90%) of the orbital that ωB97X-D3(BJ)'s ion lacks is moved to ωB97M-V's vertical ionisation energy, as is any that lies above that, and the others keep Hartree–Fock's energies, which are often too deep. The rates depend strongly on those levels, so they're rougher than the peak. It's the total over all the ions that a collision gives, but leaves out excitation followed by autoionisation. Orbitals of like energies are listed together. Atoms beyond Ne have that basis uncontracted, and SBKJC core potentials, after Huo and Kim (Chem. Phys. Lett. 319, 576). Ionisation from those cores is left out.", "on_G₀W₀'s_levels": "The same sum, on ωB97X-D3(BJ)'s orbitals in that basis, with their binding energies from PySCF's G₀W₀ (density-fitted, by analytic continuation), and with no level moved. Each estimates a band of the photoelectron spectrum, without spin–orbit coupling, though beyond about 20 eV a real band often breaks up into satellites. Levels that DFT puts deeper than 40 eV only keep DFT's energies, and are marked so. A level's make-up is Löwdin's, in the free atoms' orbitals. Each spin has levels of its own, which only roughly stand for the ion's multiplets.", "dipole_and_polarisability": "ωB97M-V without its VV10 term, in PySCF, with all electrons in x2c-TZVPPall and diffuse functions. The polarisability is the electronic part alone, from the dipole in small static fields."}, "checks_against_measurements": ["On 1 measured peak cross section of a transition metal's compound, BEB on Hartree–Fock's levels is off by 0.30 Å² (2.0%), but that is too few to judge. BEB on G₀W₀'s levels is off by 9.7%.", "The rates, and the cross sections away from the peak, aren't checked.", "On 23 measured first photoelectron bands of transition metals' compounds (mostly closed shells), G₀W₀ is off by a mean of 0.25 eV (2.6%) and at most 0.7 eV, which passes the limit of 5% that was set beforehand. Their deeper levels aren't checked.", "On 16 measured polarisabilities (of hydrides, halides, three metallocenes and OsO4), ωB97M-V is off by a mean of 0.31 Å³ (3.6%), which passes the limit of 6% that was set beforehand, as do its trends. It had no case like this one, so this counts as unchecked."], "doubts": ["Some of these results are doubtful; see the notes after them."], "vertical_ionisation_energy_eV": {"ωB97M-V": 6.27, "PBE0-D3(BJ)": 6.27, "r²SCAN-D4": 6.22, "B2GP-PLYP-D3(BJ)": 6.24, "CCSD(T)": 6.29}, "Hartree–Fock_orbitals_[binding_eV,kinetic_eV,electrons]": [[6.0, 9.2, 1, "moved to the ionisation energy"], [7.0, 13.9, 1], [7.6, 34.2, 1, "moved to the ionisation energy"], [12.5, 49.5, 4], [17.0, 34.6, 4], [17.1, 53.1, 2], [24.9, 44.4, 2], [35.6, 71.2, 2], [43.3, 44.2, 2], [45.2, 43.3, 4], [81.1, 33.1, 2], [306.9, 436.0, 2], [559.2, 794.4, 2]], "BEB_cross_section_Å²": {"8 eV": 1.27, "10 eV": 2.78, "12 eV": 3.93, "15 eV": 5.43, "20 eV": 7.37, "30 eV": 9.63, "50 eV": 10.9, "70 eV": 10.8, "100 eV": 10.1, "200 eV": 7.77, "500 eV": 4.49, "1000 eV": 2.71}, "its_peak": {"eV": 58, "Å²": 10.9}, "BEB_rate_coefficient_for_Maxwellian_electrons_m³_per_s": {"kT = 2 eV": {"value": 2.9e-15, "with_the_methods'_highest_and_lowest_ionisation_energies": [2.9e-15, 3e-15]}, "kT = 3 eV": {"value": 1.1e-14, "with_the_methods'_highest_and_lowest_ionisation_energies": [1.1e-14, 1.2e-14]}, "kT = 5 eV": {"value": 3.9e-14, "with_the_methods'_highest_and_lowest_ionisation_energies": [3.9e-14, 4e-14]}, "kT = 10 eV": {"value": 1.2e-13, "with_the_methods'_highest_and_lowest_ionisation_energies": [1.2e-13, 1.2e-13]}}, "on_G₀W₀'s_levels": {"G₀W₀_levels_[binding_eV,kinetic_eV,electrons,make-up]": [[5.9, 33.3, 1, "96% Hf 5d"], [6.5, 11.5, 1, "88% Hf 6s"], [7.1, 13.2, 1, "86% Hf 6s"], [11.3, 52.0, 4, "63% O 2p"], [15.8, 33.5, 4, "47% C 2p, 24% O 2p"], [15.9, 54.4, 2, "55% O 2p, 22% C 2p"], [22.4, 46.5, 2, "36% C 2s, 31% H 1s"], [30.5, 71.7, 2, "62% O 2s"], [39.9, 43.9, 2, "100% Hf 5p"], [41.0, 43.3, 4, "97% Hf 5p", "DFT's"], [73.0, 33.6, 2, "99% Hf 5s", "DFT's"], [281.0, 435.6, 2, "99% C 1s", "DFT's"], [523.0, 793.8, 2, "100% O 1s", "DFT's"]], "BEB_cross_section_Å²": {"8 eV": 1.21, "10 eV": 2.68, "12 eV": 3.91, "15 eV": 5.54, "20 eV": 7.76, "30 eV": 10.2, "50 eV": 11.7, "70 eV": 11.7, "100 eV": 10.9, "200 eV": 8.38, "500 eV": 4.84, "1000 eV": 2.92}, "its_peak": {"eV": 58, "Å²": 11.8}, "BEB_rate_coefficient_for_Maxwellian_electrons_m³_per_s": {"kT = 2 eV": 2.9e-15, "kT = 3 eV": 1.1e-14, "kT = 5 eV": 4e-14, "kT = 10 eV": 1.3e-13}, "agreement": "Its first level, at 5.94 eV, is 4% below ωB97M-V's vertical ionisation energy without its spin–orbit shift. Its peak is 8% above that on Hartree–Fock's levels, and its rate at kT = 3 eV is within 1% of theirs."}, "in_ωB97M-V": {"dipole_moment_D": 1.03, "mean_polarisability_Å³": 16.2}, "atoms_in_ωB97X-D3(BJ)_Å": "Hf 0.000 0.000 0.000; C -0.451 3.038 -1.144; O -0.259 1.738 -0.653; H -1.324 3.061 -1.802; H -0.613 3.730 -0.313; H 0.429 3.357 -1.708", "notes_on_the_results": {"doubts": ["In ωB97M-V, Hf(OMe)⁺ at the neutral's structure is a mixture of spins (⟨S²⟩ is 0.19, against 0.00 for a pure singlet), and no energy is corrected for that."]}, "run_times": ["ωB97X-D3(BJ) relaxations of a neutral species, with its vibrations, and its single points in four functionals and with spin–orbit coupling, and its ions at that structure, its Hartree–Fock orbitals and its dipole in small fields, in PySCF (6 atoms): 995 s on 4 vCPUs (AMD EPYC).", "ωB97X-D3(BJ) single points of a neutral and its cation, with the neutral's Hartree–Fock orbitals and G0W0 levels, in PySCF (6 atoms): 48 s on 4 vCPUs (AMD EPYC)."]}